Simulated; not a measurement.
{"formula": "BaGaAlO4", "space_group": "C2", "property": "band gap under pressure", "method": {"name": "r²SCAN, from cells of slightly less and more volume with the shape and atoms relaxed, at 0 K", "program": "dft", "known_error": "In our tests of r²SCAN on nine mostly stiff crystals without moments, the gap's dE/d ln V was on average 1.0 eV from the measured one and its dE/dP 7 meV per GPa, though a soft crystal's error per GPa can be many times that."}, "notes": ["The remaining notes are on the crystal's structure and ground state.", "The gap in r²SCAN is typically 20 to 30% too narrow, by our tests."], "values": {"gap_slope_with_pressure_meV_per_GPa": 50.0, "gap_slope_with_log_volume_eV": -3.89, "least_direct_gap_slope_with_log_volume_eV": -3.89, "hydrostatic_bulk_modulus_GPa": 77.8}, "structure": {"cell": {"a": 9.173, "b": 5.259, "c": 8.917, "beta": 91.87}, "sites": [["Ba", "4c", 0.008, 0, 0.24], ["Ga", "4c", 0.1656, 0.47, 0.5551], ["Al", "4c", 0.1669, 0.522, 0.9451], ["O", "2a", 0, 0.6476, 0], ["O", "2b", 0, 0.2884, 0.5], ["O", "4c", 0.1657, 0.5815, 0.7507], ["O", "4c", 0.1797, 0.7475, 0.435], ["O", "4c", 0.1829, 0.194, 0.9803]], "relaxed_in": "r²SCAN", "starting_structure": "a calculated one from the Alexandria database"}, "ground_state": {"method": "r²SCAN", "program": "dft", "energy_above_hull_meV_per_atom": 14, "band_gap_eV": 4.3, "magnetic_order": "none"}, "notes_on_the_results": {"notes": ["With 2% less and more volume (steps of 0.02 in ln V), and the shape and atoms relaxed, the pressure changes by +1.60 and −1.51 GPa, which is a bulk modulus of 77.8 GPa. Each 1% of volume changes a by 0.35%, b by 0.33% and c by 0.32%, and the angles too.", "The r²SCAN gap changes by +76 meV when squeezed and by −79 meV when stretched, so dE/d ln V is −3.89 eV and dE/dP is 50.0 meV per GPa.", "The gap stays direct, so the least direct gap has nearly the same slope."]}, "run_times": {"this_property": ["r²SCAN relaxation in a fixed cell, 7 runs (14 atoms, 180 k-points): from 14 s (2 steps) to 24 s (5 steps) on 16 vCPUs (AMD EPYC), summing to 2.4 min.", "r²SCAN single point with band energies, 3 runs (14 atoms, 50 k-points, bands at 44 k-points): 23 to 24 s each on 4 vCPUs (AMD EPYC), summing to 70 s.", "Together these used 43 vCPU-minutes."]}}